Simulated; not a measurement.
{"formula": "AgIn3Sb2Te2", "space_group": "P-4m2", "property": "dielectric response", "method": {"name": "r²SCAN perturbation theory for the field, and r²SCAN+rVV10 finite displacements for the vibrations, at 0 K", "program": "dft", "known_error": "In our tests against measurements, in r²SCAN, electronic permittivities were typically 5% off (81 crystals)."}, "notes": ["The remaining notes are on the crystal's structure and ground state.", "r²SCAN+rVV10 puts Cu's and Ag's filled d levels too high, so such a compound's gap is typically 0.6 to 1.1 eV too narrow, and can close."], "caution": "Some of these results are doubtful; see the notes after them.", "structure": {"cell": {"a": 4.579, "c": 13.01}, "sites": [["Ag", "1a", 0, 0, 0], ["In", "1d", 0, 0, 0.5], ["In", "2f", 0.5, 0.5, 0.2485], ["Sb", "2g", 0, 0.5, 0.374], ["Te", "2g", 0, 0.5, 0.8799]], "relaxed_in": "r²SCAN+rVV10", "starting_structure": "a calculated one, made by putting other elements into a structure from the Materials Project or the Crystallography Open Database and relaxing it with the learned potential PET-OMat"}, "values": {"static_permittivity": null, "electronic_permittivity": null, "ionic_permittivity": null, "refractive_index": null, "principal_refractive_indices": null, "birefringence": null, "reflectance_below_the_gap": null, "electronic_polarisability_Å3_per_formula_unit": null, "static_permittivity_tensor": null, "electronic_permittivity_tensor": null, "born_charges_e": null, "infrared_active_frequencies_cm-1": null, "permittivity_that_each_adds": null, "other_optical_frequencies_cm-1": null, "highest_polar_longitudinal_frequency_cm-1": null}, "ground_state": {"method": "r²SCAN+rVV10", "program": "dft", "energy_above_hull_meV_per_atom": 12, "magnetic_order": "none"}, "notes_on_the_results": {"notes": ["The numbers that follow are only as calculated, and are too unsure to count as results. In r²SCAN+rVV10 the gap is only 0.10 eV, which is too small for us to rely on the response to a field.", "Electronic permittivity ε∞, with the ions held: 14.31 in the plane of a and b and 13.10 along c, with a mean of 13.90. Well below the gap and above the vibrations, the mean gives a refractive index of 3.729, and the birefringence is 0.164, with the lower index for a field along c.", "Born charges in e, as means over directions: Ag +1.37, In1 +2.04, In2 +2.60, Sb −2.08 (principal values −2.33, −1.97 and −1.96), Te −2.21 (principal values −3.06, −2.08 and −1.51).", "Static permittivity, with the ions free and the cell held: 17.1 in the plane of a and b and 15.0 along c, with a mean of 16.4. Of the 2.47 that the ions add to the mean permittivity, 0.66 comes from the vibration at 179 cm⁻¹ (kinetic energy 52% Sb and 48% In), 0.63 from that at 153 cm⁻¹ (52% Te and 47% In) and 0.36 from that at 131 cm⁻¹ (55% Te and 43% Ag). The lowest vibration that adds 0.1 or more is at 34 cm⁻¹ (54% In and 37% Sb), and adds 0.14. The polar vibrations' mean frequency, weighted by what each adds and taken over inverse squares, is 101 cm⁻¹.", "Optical vibrations at Γ, without the longitudinal shift, in cm⁻¹: 24* (×2), 34* (×2), 40* (×2), 76, 78*, 115*, 131* (×2), 140, 153* (×2), 166*, 175* (×2), 179* (×2), 182*, 184. Those marked * are infrared-active. The lowest optical vibration's kinetic energy is 44% Ag, 34% Te and 14% In, and the highest one's 57% In, 26% Sb and 17% Te. With the field that a long polar wave brings, the highest frequency in any direction is 189 cm⁻¹, and that vibration's kinetic energy is 53% In and 43% Sb.", "Spin–orbit coupling closes the gap in r²SCAN+rVV10, so these values, which leave it out, may be far off."]}, "run_times": {"this_property": ["r²SCAN+rVV10 finite-difference Γ-point phonons with their ground state (8 atoms, 128 k-points): 2.2 min on 16 vCPUs (AMD EPYC).", "r²SCAN DFPT permittivity and Born charges with their ground state (8 atoms, 128 k-points, 2,160-point k-mesh for the field's response in a reduced basis): 16 min on 32 vCPUs (AMD EPYC).", "r²SCAN DFPT permittivity and Born charges with their ground state (8 atoms, 588 k-points, 6,760-point k-mesh for the field's response in a reduced basis): 11 min on 16 vCPUs (Intel Xeon).", "Together these used 12 vCPU-hours."]}}